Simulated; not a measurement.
{"formula": "BaCa(CO3)2", "space_group": "C2/c", "property": "effective masses", "method": {"name": "r²SCAN without spin–orbit coupling or phonons, as the bare bands' conductivity masses, averaged over each edge's carriers at 300 K", "program": "The DFT code and BoltzTraP2 26.3.1", "known_error": "In our tests against HSE06 with spin–orbit coupling, r²SCAN's mean masses were 8% off for the electrons of 12 semiconductors and 13% off for the holes of nine, which were mostly too light."}, "notes": ["A carrier's mass is the harmonic mean over directions.", "The distance to the next band is the least at one k-point, among the states within 0.1 eV of the edge.", "Coordinates of k are in the reciprocal axes of the conventional cell.", "The remaining notes are on the crystal's structure and ground state.", "The gap in r²SCAN is typically 20 to 30% too narrow, by our tests."], "caution": "The crystal's structure or ground state is in some doubt; see the notes after the results.", "structure": {"cell": {"a": 8.407, "b": 10.066, "c": 6.781, "beta": 110.21}, "sites": [["Ba", "4e", 0, 0.145, 0.25], ["Ca", "4e", 0, 0.5958, 0.25], ["C", "8f", 0.2425, 0.3803, 0.2677], ["O", "8f", 0.0987, 0.3829, 0.116], ["O", "8f", 0.1714, 0.2274, 0.6838], ["O", "8f", 0.2078, 0.0135, 0.6215]], "relaxed_in": "r²SCAN", "starting_structure": "a calculated one from the Alexandria database"}, "values": {"electron_mass_mₑ": 2.5, "electron_masses_by_direction_mₑ": {"at 17° from the normal to the ab plane": 1.7, "at 17° from a": 2.5, "along b": 4.7}, "electron_density_of_states_mass_mₑ": 3.9, "effective_density_of_conduction_states_at_300_K_per_cm3": 1.9e+20, "conduction_bottom_at": "near k = (0.57, 0, −0.47)", "distance_to_the_next_conduction_band_eV": 0.19, "hole_mass_mₑ": 2.8, "hole_masses_by_direction_mₑ": {"along b": 1.9, "along [101]": 2.3, "at 12° from [10−1]": 11}, "hole_density_of_states_mass_mₑ": 3.6, "effective_density_of_valence_states_at_300_K_per_cm3": 1.7e+20, "valence_top_at": "zone-boundary point k = (0, 1, 0)", "distance_to_the_next_valence_band_eV": 0.38}, "ground_state": {"method": "r²SCAN", "program": "dft", "energy_above_hull_meV_per_atom": 10, "magnetic_order": "none"}, "notes_on_the_results": {"notes": ["The remaining notes are on the crystal's structure and ground state.", "The crystal lies 10 meV per atom above another structure of this formula, one from the Materials Project in space group P2_1/m."]}, "run_times": {"this_property": ["r²SCAN single point with band energies, 5 runs (20 atoms, 45 k-points): from 11 s (bands at 63 k-points) to 23 s (bands at 320 k-points) on 16 vCPUs (AMD EPYC), summing to 89 s.", "r²SCAN single point with band energies, 2 runs (20 atoms, 45 k-points): 9 s (bands at 1 k-point) and 18 s (bands at 19 k-points) on 4 vCPUs (AMD EPYC).", "BoltzTraP2, band interpolation and Boltzmann transport (20 atoms, 6 bands, 594 irreducible k-points): 22 s on 4 vCPUs (AMD EPYC).", "Together these used 27 vCPU-minutes."]}}